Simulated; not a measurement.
{"formula": "Sr5CaAl2O8F2", "space_group": "Fmm2", "property": "band gap under pressure", "method": {"name": "r²SCAN, from cells of slightly less and more volume with the shape and atoms relaxed, at 0 K", "program": "dft", "known_error": "In our tests of r²SCAN on nine mostly stiff crystals without moments, the gap's dE/d ln V was on average 1.0 eV from the measured one and its dE/dP 7 meV per GPa, though a soft crystal's error per GPa can be many times that."}, "notes": ["The remaining notes are on the crystal's structure and ground state.", "The gap in r²SCAN is typically 20 to 30% too narrow, by our tests."], "caution": "Some of these results are doubtful; see the notes after them.", "structure": {"cell": {"a": 9.514, "b": 11.077, "c": 9.41}, "sites": [["Sr", "4a", 0, 0, 0], ["Sr", "8b", 0.25, 0.25, 0.0903], ["Sr", "8d", 0.1678, 0, 0.3359], ["Ca", "4a", 0, 0, 0.6623], ["Al", "8c", 0, 0.2497, 0.3366], ["O", "8c", 0, 0.1471, 0.4831], ["O", "8c", 0, 0.1466, 0.1934], ["O", "16e", 0.1418, 0.1473, 0.8327], ["F", "8d", 0.2441, 0, 0.5872]], "relaxed_in": "r²SCAN", "starting_structure": "a calculated one from the Materials Project"}, "values": {"gap_slope_with_pressure_meV_per_GPa": 88.8, "gap_slope_with_log_volume_eV": -9.07, "least_direct_gap_slope_with_log_volume_eV": null, "hydrostatic_bulk_modulus_GPa": 102}, "ground_state": {"method": "r²SCAN", "program": "dft", "energy_above_hull_meV_per_atom": 9, "band_gap_eV": 5.14, "magnetic_order": "none"}, "notes_on_the_results": {"notes": ["With 2% less and more volume (steps of 0.02 in ln V), and the shape and atoms relaxed, the pressure changes by +2.13 and −1.95 GPa, which is a bulk modulus of 102 GPa. Each 1% of volume changes a by 0.38%, b by 0.24% and c by 0.38%.", "The r²SCAN gap changes by +182 meV when squeezed and by −181 meV when stretched, so dE/d ln V is −9.07 eV and dE/dP is 88.8 meV per GPa.", "The least direct gap changes by +68 meV when squeezed and by −182 meV when stretched. Those make no single slope. The squeezed side alone gives a dE/d ln V of −3.39 eV and the stretched side −9.08, and neither counts as a result."]}, "run_times": {"this_property": ["r²SCAN relaxation in a fixed cell, 6 runs (18 atoms, 192 k-points): from 15 s (1 step) to 27 s (4 steps) on 16 vCPUs (AMD EPYC), summing to 2.3 min.", "r²SCAN single point with band energies, 3 runs (18 atoms, 36 k-points, bands at 42 k-points): 26 to 30 s each on 4 vCPUs (AMD EPYC), summing to 82 s.", "Together these used 43 vCPU-minutes."]}}